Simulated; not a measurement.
{"material": "amorphous Si₅₆B₄₄ oxynitride with 54% N", "family": "silicate glasses and oxynitrides", "design": {"base": "Si", "second": "B", "second_percent": 44, "third": null, "third_percent": 0, "fourth": null, "fourth_percent": 0, "nitrogen": 54}, "nominal_atomic_percent": {"B": 18.32, "N": 31.51, "O": 26.85, "Si": 23.32}, "method": "One cell of this glass, which learned potentials quenched from the melt and DFT then relaxed. One cell's values scatter about the glass's. Springs kept the hot anions from pairing. So fast a quench leaves more disorder than a real glass has, and the composition may really crystallise or unmix. VASP then calculated the cells in r²SCAN+rVV10 at one k-point, without spin. A cell counts as relaxed if no force is over 0.15 eV/Å. A learned potential proposes how the ions follow a strain or a field, and directions in which it slides are pinned. That can leave one cell's modulus a fifth too high. The moduli are Voigt's averages, an upper bound. Neighbours are counted within 1.32 times the cation's usual distance to its three nearest anions, and their means are over the cations. The mean bond length averages each kind of bond's median. The formation energy is from the elements' crystals and molecules, whose runs had their own cutoff and k-meshes, with no correction. The electrons' responses are plain r²SCAN's. The spectrum is of independent electrons on a finer mesh, with the empty bands raised by HSE06's shift. Tauc's line is fitted where α is 30,000 to 200,000 per cm, and no gap is given where it ends well below the cells' lowest transitions. The index is at 633 nm, from ε∞ in a finite field, with that spectrum's dispersion.", "check_against_measurements": {"summary": "Against measurements on dense films and bulk glasses of oxides and oxynitrides, this method's mean error, and its root-mean-square error in a change, were: density 1% low and 5% (45 cases); Young's modulus 18% low and 21% (29 cases); index 1% high and 3% (34 cases); dielectric constant κ 3% low and 37% (76 cases); Tauc gap 13% low and 23% (31 cases, and 1 with no value). Over amorphous materials of all sorts, they were 1% high and 2% for 50 bond lengths, and 1% high and 13% for 53 coordination numbers. No formation energy or thermal conductivity was compared.", "properties": {"density": {"bar": "met", "least_change_taken_as_resolved": "12%"}, "Young's modulus": {"bar": "missed, with an error in a change of 21% (23% among films), against a bar of 11% and 64% for predicting no change", "least_change_taken_as_resolved": "26%"}, "refractive index": {"bar": "missed, with an error in a change of 4.1% among films, against a bar of 3.5% and 19% for predicting no change", "least_change_taken_as_resolved": "7%"}, "dielectric constant κ": {"bar": "missed, with an error in a change of 37% (45% among films), against a bar of 15% and 90% for predicting no change", "least_change_taken_as_resolved": "57%"}, "Tauc gap": {"bar": "missed, with an error in a change of 23%, against a bar of 9% and 39% for predicting no change", "least_change_taken_as_resolved": "26%"}, "mean bond length": {"bar": "missed, with an error in a change of 2.7% among films, against a bar of 2% and 22% for predicting no change", "least_change_taken_as_resolved": "4%"}, "mean coordination number": {"bar": "missed, with an error in a change of 13% (15% among films), against a bar of 10% and 69% for predicting no change", "least_change_taken_as_resolved": "17%"}}}, "atoms_in_the_cell": {"B": 18, "N": 32, "O": 27, "Si": 24}, "density_g_per_cm3": 2.672, "youngs_modulus_gpa": 170.849, "mean_coordination": 3.571, "mean_bond_length_angstrom": 1.605, "formation_energy_ev_per_atom": -1.746, "static_dielectric_constant": 6.024, "refractive_index": 1.801, "tauc_gap_ev": 5.078, "bulk_modulus_gpa": 113.489, "shear_modulus_gpa": 68.389, "electronic_dielectric_constant": 3.175, "hse06_gap_between_levels_at_gamma_ev": 4.873, "failures": [], "structure_from_the_learned_potential": {"cubic_cell_side_angstrom": 10.278, "positions_angstrom": {"B": [[7.675, 8.529, 1.041], [8.202, 2.107, 4.466], [5.363, 3.81, 3.498], [1.502, 6.724, 5.455], [8.558, 2.657, 2.25], [1.704, 2.557, 6.489], [8.784, 5.85, 6.321], [5.084, 1.232, 9.137], [7.006, 9.815, 9.19], [7.755, 3.842, 9.641], [6.239, 3.684, 1.223], [0.627, 0.824, 7.789], [3.862, 2.805, 5.259], [5.773, 4.174, 5.8], [2.101, 2.683, 0.823], [6.71, 1.527, 2.525], [2.496, 4.285, 1.778], [10.016, 7.523, 7.48]], "N": [[1.635, 9.743, 5.052], [2.8, 1.921, 5.794], [1.979, 0.196, 7.875], [2.852, 5.594, 2.264], [8.762, 3.177, 3.668], [1.356, 3.941, 0.939], [10.17, 8.022, 8.882], [0.694, 7.571, 6.316], [1.763, 3.904, 6.952], [6.963, 8.905, 8.014], [8.794, 4.59, 0.11], [6.36, 3.958, 10.057], [4.431, 2.773, 3.954], [2.365, 7.338, 10.159], [0.196, 6.538, 1.248], [7.657, 0.995, 3.598], [6.198, 0.655, 9.231], [7.972, 9.507, 10.252], [9.283, 4.619, 6.972], [5.359, 4.321, 2.114], [9.563, 2.218, 1.269], [8.69, 7.123, 6.974], [1.625, 1.473, 0.226], [7.138, 8.805, 2.412], [6.309, 4.267, 4.469], [4.359, 3.914, 6.047], [7.153, 2.679, 1.826], [3.897, 5.327, 8.293], [4.538, 7.809, 1.471], [3.199, 2.927, 1.67], [2.025, 8.441, 2.389], [7.035, 9.118, 5.286]], "O": [[9.42, 8.999, 4.079], [0.837, 5.719, 8.734], [3.198, 0.479, 3.046], [8.196, 5.493, 2.583], [3.867, 1.702, 9.076], [7.892, 7.207, 0.689], [3.299, 9.81, 0.13], [6.415, 6.197, 8.548], [6.605, 4.145, 6.893], [9.354, 9.589, 6.515], [5.358, 7.498, 6.401], [5.614, 6.521, 3.15], [0.542, 1.812, 6.829], [1.102, 6.632, 4.109], [4.812, 8.826, 3.99], [9.872, 0.499, 8.634], [8.023, 2.979, 8.6], [8.375, 5.757, 5.042], [4.245, 9.895, 6.228], [0.128, 9.693, 0.667], [4.505, 7.935, 8.8], [4.606, 5.784, 0.168], [0.709, 0.605, 2.812], [2.637, 6.124, 5.916], [8.084, 2.223, 5.857], [0.243, 3.203, 9.002], [5.451, 1.061, 2.223]], "Si": [[8.817, 5.973, 1.193], [5.855, 7.614, 7.959], [7.857, 9.55, 3.814], [1.513, 6.773, 2.521], [3.641, 6.672, 9.339], [1.884, 9.887, 3.345], [3.08, 8.476, 1.01], [0.422, 4.374, 7.909], [2.729, 0.233, 6.222], [8.068, 3.393, 7.027], [9.56, 9.465, 9.584], [0.755, 6.902, 9.882], [7.972, 8.689, 6.655], [4.584, 5.963, 1.943], [3.19, 4.861, 6.809], [4.032, 1.783, 2.64], [5.58, 8.106, 2.746], [0.14, 8.964, 5.413], [2.634, 0.618, 9.423], [5.33, 8.88, 5.506], [5.433, 5.05, 9.164], [7.919, 4.682, 3.935], [10.142, 3.514, 0.269], [0.372, 0.906, 1.269]]}}, "structure_relaxed_by_dft": {"cubic_cell_side_angstrom": 10.282, "positions_angstrom": {"B": [[7.672, 8.536, 1.049], [8.213, 2.115, 4.466], [5.351, 3.797, 3.491], [1.525, 6.729, 5.474], [8.569, 2.707, 2.251], [1.698, 2.55, 6.491], [8.769, 5.866, 6.347], [5.074, 1.252, 9.13], [6.993, 9.856, 9.191], [7.764, 3.839, 9.646], [6.236, 3.685, 1.225], [0.601, 0.813, 7.784], [3.857, 2.783, 5.25], [5.773, 4.159, 5.795], [2.106, 2.665, 0.814], [6.724, 1.527, 2.514], [2.515, 4.282, 1.752], [10.041, 7.537, 7.497]], "N": [[1.639, 9.727, 5.044], [2.786, 1.909, 5.788], [1.958, 0.189, 7.868], [2.856, 5.588, 2.263], [8.764, 3.189, 3.671], [1.372, 3.938, 0.929], [10.187, 8.027, 8.899], [0.703, 7.571, 6.322], [1.769, 3.898, 6.958], [6.953, 8.943, 8.005], [8.798, 4.598, 0.12], [6.37, 3.961, 10.056], [4.431, 2.746, 3.948], [2.376, 7.333, 10.169], [0.208, 6.528, 1.256], [7.653, 1.003, 3.609], [6.206, 0.702, 9.226], [7.946, 9.504, 10.254], [9.289, 4.639, 6.987], [5.348, 4.317, 2.109], [9.569, 2.245, 1.279], [8.705, 7.147, 6.983], [1.605, 1.464, 0.22], [7.14, 8.81, 2.421], [6.294, 4.249, 4.462], [4.361, 3.885, 6.051], [7.162, 2.693, 1.835], [3.909, 5.322, 8.303], [4.547, 7.814, 1.474], [3.215, 2.907, 1.643], [2.027, 8.44, 2.382], [7.039, 9.128, 5.294]], "O": [[9.418, 9.001, 4.075], [0.869, 5.732, 8.726], [3.202, 0.463, 3.018], [8.215, 5.507, 2.603], [3.848, 1.701, 9.072], [7.907, 7.213, 0.704], [3.299, 9.815, 0.12], [6.431, 6.216, 8.559], [6.608, 4.16, 6.891], [9.374, 9.597, 6.51], [5.375, 7.493, 6.406], [5.623, 6.515, 3.152], [0.526, 1.811, 6.828], [1.117, 6.644, 4.121], [4.816, 8.815, 4.002], [9.856, 0.485, 8.643], [8.031, 2.984, 8.596], [8.323, 5.746, 5.08], [4.244, 9.893, 6.236], [0.086, 9.698, 0.693], [4.513, 7.944, 8.804], [4.624, 5.791, 0.176], [0.707, 0.612, 2.819], [2.662, 6.119, 5.926], [8.082, 2.236, 5.861], [0.245, 3.211, 9.002], [5.464, 1.047, 2.206]], "Si": [[8.829, 5.975, 1.205], [5.868, 7.632, 7.966], [7.854, 9.567, 3.821], [1.516, 6.768, 2.528], [3.649, 6.676, 9.34], [1.883, 9.886, 3.337], [3.09, 8.482, 1.01], [0.43, 4.384, 7.91], [2.719, 0.223, 6.218], [8.078, 3.403, 7.028], [9.542, 9.459, 9.598], [0.764, 6.903, 9.893], [7.981, 8.704, 6.66], [4.586, 5.959, 1.947], [3.201, 4.847, 6.816], [4.044, 1.766, 2.624], [5.588, 8.103, 2.753], [0.142, 8.952, 5.402], [2.613, 0.614, 9.42], [5.337, 8.881, 5.518], [5.452, 5.057, 9.166], [7.903, 4.688, 3.947], [10.155, 3.527, 0.267], [0.35, 0.915, 1.276]]}}, "run_times": ["melt and quench on the learned potential PET-MAD-S 1.6 (with VASP's single points, to correct its pressure), 6 runs (96 to 103 atoms): 6,275 to 7,249 s each on 4 vCPUs (AMD EPYC).", "r²SCAN+rVV10 relaxation in VASP, 6 runs (96 to 103 atoms): 212 to 2,183 s each on 16 vCPUs (AMD EPYC, Intel Xeon).", "r²SCAN response to a field in VASP, 4 runs (96 to 101 atoms): 585 to 920 s each on 16 vCPUs (AMD EPYC, Intel Xeon).", "r²SCAN+rVV10 force constants in VASP, 4 runs (96 to 101 atoms): 418 to 1,001 s each on 16 vCPUs (AMD EPYC).", "r²SCAN+rVV10 elastic constants in VASP, 6 runs (96 to 103 atoms): 452 to 676 s each on 16 vCPUs (AMD EPYC, Intel Xeon).", "HSE06 levels in VASP, 4 runs (96 to 101 atoms): 59 to 152 s each on 16 vCPUs (AMD EPYC, Intel Xeon).", "r²SCAN optical spectrum in VASP, 4 runs (96 to 101 atoms): 306 to 554 s each on 16 vCPUs (AMD EPYC, Intel Xeon)."]}